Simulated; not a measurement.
{"formula": "CaMg5Sn6", "space_group": "Immm", "property": "Bader charges", "method": {"name": "r²SCAN, with Bader's analysis of the density", "program": "our DFT code", "known_error": "In our tests on over 100 crystals, our DFT code's and VASP's mean charges of an element differed by 0.01 e in the median, and by about 0.3 e at most, in perchlorates, where our DFT code's match a calculation with all the electrons."}, "notes": ["Sites are numbered by element in the order of the structure's list, and are given only where an element's atoms differ by 0.05 e or more.", "A Bader charge is not an oxidation state: in a salt it's usually smaller, and in an alloy it also counts how the atoms share the space.", "Our own script averages the atoms' charges, and gives any maximum of the density on a bond between two like atoms of a non-metal or metalloid to those atoms.", "Electrons between the atoms, as in an electride, count as an atom's unless the density has a maximum there.", "The values leave out spin–orbit coupling.", "The remaining notes are on the crystal's structure and ground state.", "r²SCAN puts grey tin, the reference for Sn, about 0.1 eV per atom too far below white tin, the metal (against the real difference in Mehl et al., arXiv:2010.07168). So a metal's formation energy can be about 0.1 eV too high for each Sn atom, as our fit to measured intermetallics also finds, with a wide scatter. That changes its energy above the hull only where elemental Sn is a competing phase."], "structure": {"cell": {"a": 4.637, "b": 8.675, "c": 14.418}, "sites": [["Ca", "2a", 0, 0, 0], ["Mg", "2d", 0.5, 0, 0.5], ["Mg", "4i", 0, 0, 0.335], ["Mg", "4j", 0.5, 0, 0.1744], ["Sn", "4h", 0, 0.2394, 0.5], ["Sn", "8l", 0, 0.2535, 0.1685]], "relaxed_in": "r²SCAN", "starting_structure": "a calculated one from the Alexandria database"}, "values": {"mean_charges_e": {"Ca": 1.29, "Mg": 1.45, "Sn": -1.42}, "charges_of_unlike_sites_e": {"Mg1": 1.5, "Mg2": 1.46, "Mg3": 1.41}, "mean_basin_volumes_Å3": {"Ca": 14.4, "Mg": 8.2, "Sn": 39.1}}, "ground_state": {"method": "r²SCAN", "program": "our DFT code", "energy_above_hull_meV_per_atom": 117, "magnetic_order": "none"}, "notes_on_the_results": {"notes": ["The remaining notes are on the crystal's structure and ground state.", "The crystal's relaxation began in space group C2/m with 12 atoms in the primitive cell, and ended within 0.03 Å of the higher symmetry of space group Immm."]}, "run_times": {"this_property": ["Our DFT code, r²SCAN single point with Bader charges (12 atoms, 324 k-points): 20 s on 16 vCPUs (AMD EPYC)."]}}